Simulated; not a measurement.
{"formula": "BiNF3", "space_group": "C2/c", "property": "phonon spectrum", "method": {"name": "harmonic phonons by finite displacements in r²SCAN+rVV10", "program": "The DFT code for the forces and phonopy 4.13 for the interpolation, with our own scripts for the force constants and sums", "known_error": "In our tests of r²SCAN on insulators without moments, the highest optical frequency at Γ, without any longitudinal shift, was typically 1.3% from the measured one (91 crystals) and the entropy at 298 K 1.2% (62), with nine in ten within about 6 and 4%, but one soft polar mode was 30% too low."}, "notes": ["The force constants are from frozen waves at 6 distinct wavevectors, on a superlattice that is at least 9 Å across. One further wave was calculated apart, and the interpolation doesn't use it.", "The LO–TO splitting is from Born charges and ε∞ found by perturbation theory with r²SCAN.", "The sums over the modes are given whether or not the crystal survives to each temperature, and leave out anharmonicity and thermal expansion.", "An instability between the calculated wavevectors could be missed, as could a weak one to a uniform strain.", "The Debye temperature is that of a Debye spectrum with the same mean frequency, and can lie far from the usual one, which rests on the sound waves.", "The dispersion's lines are in the reciprocal axes of the conventional cell, and run from Γ up to the wave that doubles the primitive cell. A point with * is interpolated, which is least sure for the lowest branches, and can make a real mode imaginary. At ζ = 0 the longitudinal modes have their shift for that direction. On a superlattice under 10 Å across, a low mode with * can be off by half or more, as one was in our test of HfVGe. Here the interpolation may well make the lowest modes too soft.", "Wavevectors q are in the reciprocal axes of the conventional cell.", "The vibrations are calculated without spin–orbit coupling, which can shift them with such heavy atoms.", "The remaining notes are on the crystal's structure and ground state.", "Without spin–orbit coupling, the gap in r²SCAN+rVV10 of a compound of Pb, Bi or Po can be far wider than the real one, as it is in PbTe and Bi₂Te₃.", "With spin–orbit coupling a gap in r²SCAN+rVV10 is usually too narrow, so it needn't be nearer the real one than the gap without."], "caution": "Some of these results are doubtful; see the notes after them.", "values": {"has_imaginary_modes": null, "highest_frequency_cm-1": 2411, "optical_frequencies_at_gamma_cm-1": [33, 34, 40, 49, 50, 51, 69, 75, 76, 82, 84, 84, 90, 92, 101, 101, 111, 117, 122, 122, 128, 130, 132, 139, 142, 151, 157, 188, 189, 204, 207, 209, 216, 230, 233, 239, 246, 263, 264, 290, 293, 295, 300, 334, 340, 361, 372, 385, 391, 396, 414, 459, 460, 509, 520, 2410, 2411], "frequencies_at_zone_boundary_cm-1": {"q = (1/2, 1/2, 1/2)": [13, 24, 33, 41, 41, 44, 56, 56, 71, 73, 76, 77, 83, 87, 93, 93, 102, 110, 117, 118, 124, 127, 129, 137, 148, 156, 158, 163, 164, 180, 183, 207, 208, 217, 220, 226, 227, 231, 246, 262, 270, 298, 304, 307, 307, 315, 322, 345, 356, 359, 391, 396, 398, 406, 478, 484, 485, 497, 2410, 2410], "q = (1/2, 1/2, 0)": [18, 21, 28, 37, 41, 42, 48, 49, 60, 64, 71, 78, 79, 82, 86, 90, 96, 106, 106, 111, 114, 116, 124, 127, 129, 133, 142, 155, 156, 178, 186, 194, 199, 205, 213, 225, 231, 234, 240, 261, 263, 285, 293, 297, 316, 316, 339, 342, 363, 370, 388, 390, 404, 425, 463, 466, 510, 526, 2410, 2411], "q = (1, 0, 0)": [22, 24, 32, 35, 42, 44, 47, 52, 58, 60, 78, 81, 84, 84, 87, 92, 98, 99, 103, 107, 114, 116, 118, 126, 128, 132, 148, 150, 160, 184, 190, 196, 198, 205, 221, 225, 230, 230, 232, 248, 267, 289, 302, 308, 313, 322, 333, 334, 361, 363, 387, 390, 391, 440, 457, 480, 511, 523, 2410, 2411], "q = (1, 0, 1/2)": [28, 28, 40, 40, 42, 42, 58, 58, 75, 75, 77, 77, 81, 81, 95, 95, 111, 111, 118, 118, 126, 126, 132, 132, 147, 147, 163, 163, 172, 172, 188, 188, 220, 220, 223, 223, 231, 231, 252, 252, 279, 279, 306, 306, 311, 311, 343, 343, 361, 361, 389, 389, 401, 401, 479, 479, 494, 494, 2410, 2410], "q = (0, 0, 1/2)": [31, 31, 37, 37, 40, 40, 51, 51, 71, 71, 75, 75, 78, 78, 92, 92, 104, 104, 114, 114, 123, 123, 139, 139, 157, 157, 162, 162, 170, 170, 195, 195, 211, 211, 223, 223, 230, 230, 242, 242, 296, 296, 305, 305, 316, 316, 325, 325, 357, 357, 387, 387, 409, 409, 483, 483, 489, 489, 2410, 2410]}, "dispersion_cm-1": {"(ζ, 0, 0)": {"ζ = 0": [0, 0, 0, 33, 35, 41, 49, 50, 51, 69, 75, 76, 84, 84, 90, 92, 98, 101, 102, 111, 117, 122, 123, 130, 132, 138, 139, 142, 151, 157, 188, 189, 204, 209, 211, 230, 233, 239, 246, 258, 263, 279, 290, 293, 295, 334, 340, 348, 361, 372, 385, 391, 396, 421, 460, 480, 509, 520, 2410, 2411], "ζ = 1/2*": [10, 14, 28, 30, 37, 42, 47, 52, 57, 63, 76, 79, 82, 83, 88, 93, 96, 101, 103, 112, 114, 118, 120, 125, 130, 133, 147, 147, 159, 176, 185, 190, 204, 204, 222, 225, 230, 236, 237, 246, 263, 291, 293, 299, 302, 328, 340, 340, 362, 368, 386, 393, 393, 431, 459, 480, 510, 521, 2410, 2411], "ζ = 1": [22, 24, 32, 35, 42, 44, 47, 52, 58, 60, 78, 81, 84, 84, 87, 92, 98, 99, 103, 107, 114, 116, 118, 126, 128, 132, 148, 150, 160, 184, 190, 196, 198, 205, 221, 225, 230, 230, 232, 248, 267, 289, 302, 308, 313, 322, 333, 334, 361, 363, 387, 390, 391, 440, 457, 480, 511, 523, 2410, 2411]}, "(0, ζ, 0)": {"ζ = 0": [0, 0, 0, 33, 34, 49, 50, 51, 52, 69, 75, 76, 82, 84, 85, 92, 92, 101, 101, 111, 117, 122, 122, 128, 130, 139, 139, 142, 157, 180, 189, 204, 207, 209, 216, 230, 230, 239, 244, 263, 264, 283, 290, 295, 300, 330, 334, 340, 364, 372, 385, 396, 414, 426, 459, 460, 509, 531, 2410, 2411], "ζ = 1/2": [11, 19, 32, 35, 38, 43, 48, 51, 58, 61, 75, 76, 82, 87, 91, 92, 93, 97, 104, 110, 113, 117, 122, 128, 131, 135, 141, 149, 157, 183, 185, 190, 203, 210, 226, 227, 234, 234, 236, 257, 266, 287, 290, 303, 307, 324, 336, 337, 364, 369, 385, 393, 403, 434, 458, 467, 510, 528, 2410, 2411], "ζ = 1": [22, 24, 32, 35, 42, 44, 47, 52, 58, 60, 78, 81, 84, 84, 87, 92, 98, 99, 103, 107, 114, 116, 118, 126, 128, 132, 148, 150, 160, 184, 190, 196, 198, 205, 221, 225, 230, 230, 232, 248, 267, 289, 302, 308, 313, 322, 333, 334, 361, 363, 387, 390, 391, 440, 457, 480, 511, 523, 2410, 2411]}, "(0, 0, ζ)": {"ζ = 0": [0, 0, 0, 33, 39, 41, 49, 50, 51, 70, 75, 76, 84, 84, 88, 90, 92, 101, 102, 111, 117, 122, 124, 130, 132, 135, 139, 142, 151, 188, 189, 201, 204, 208, 209, 230, 233, 239, 241, 246, 263, 288, 290, 293, 295, 334, 340, 361, 362, 372, 385, 391, 396, 414, 460, 475, 509, 520, 2410, 2411], "ζ = 1/4*": [16, 23, 23, 31, 37, 42, 54, 60, 65, 73, 75, 79, 82, 82, 87, 90, 98, 100, 103, 117, 119, 121, 128, 131, 134, 149, 156, 161, 166, 189, 193, 196, 201, 204, 211, 224, 225, 238, 249, 250, 273, 290, 296, 299, 303, 329, 333, 348, 357, 364, 384, 393, 401, 414, 464, 479, 501, 510, 2410, 2411], "ζ = 1/2": [31, 31, 37, 37, 40, 40, 51, 51, 71, 71, 75, 75, 78, 78, 92, 92, 104, 104, 114, 114, 123, 123, 139, 139, 157, 157, 162, 162, 170, 170, 195, 195, 211, 211, 223, 223, 230, 230, 242, 242, 296, 296, 305, 305, 316, 316, 325, 325, 357, 357, 387, 387, 409, 409, 483, 483, 489, 489, 2410, 2410]}}, "density_of_states": {"bin_width_cm-1": 200, "percent_of_modes": [54, 34, 9, 0, 0, 0, 0, 0, 0, 0, 0, 0, 3]}, "mean_frequency_cm-1": 276, "mean_frequency_by_element_cm-1": {"Bi": 105, "N": 483, "F": 264}, "debye_temperature_of_the_mean_frequency_K": 530, "widest_gap_cm-1": 1879, "branch_groups": [{"branches": 54, "range_cm-1": [0, 440], "kinetic_energy_percent": {"F": 60, "Bi": 22, "N": 19}}, {"branches": 4, "range_cm-1": [457, 531], "kinetic_energy_percent": {"F": 93}}, {"branches": 2, "range_cm-1": [2410, 2411], "kinetic_energy_percent": {"N": 100}}], "zero_point_energy_meV_per_atom": 51.3, "vibrational_free_energy_meV_per_atom": {"50 K": 50, "100 K": 45, "200 K": 26, "298 K": -3, "600 K": -133, "1000 K": -362}, "vibrational_entropy_J_per_K_mol_atoms": {"50 K": 5.5, "100 K": 12.8, "200 K": 24.4, "298 K": 32.7, "600 K": 48.6, "1000 K": 60.8}, "isochoric_heat_capacity_J_per_K_mol_atoms": {"50 K": 7.6, "100 K": 13.6, "200 K": 19.6, "298 K": 21.7, "600 K": 23.5, "1000 K": 24.2}, "isochoric_specific_heat_at_298_K_J_per_g_K": 0.388, "mean_on_site_force_constant_N_per_m": {"Bi": 238, "N": 807, "F": 96}, "rms_displacement_along_one_axis_at_298_K_Å": null, "rms_displacement_along_one_axis_at_0_K_Å": null, "rms_displacement_by_axis_at_298_K_Å": null}, "structure": {"cell": {"a": 11.733, "b": 11.145, "c": 4.953, "beta": 101.11}, "sites": [["Bi", "8f", 0.1537, 0.1202, 0.5413], ["N", "4e", 0, 0.5664, 0.25], ["N", "4e", 0, 0.6645, 0.25], ["F", "8f", 0.0761, 0.0842, 0.0721], ["F", "8f", 0.1837, 0.2812, 0.2796], ["F", "8f", 0.2641, -0.0114, 0.8633]], "relaxed_in": "r²SCAN+rVV10", "starting_structure": "a calculated one from the Alexandria database"}, "ground_state": {"method": "r²SCAN+rVV10", "program": "dft", "energy_above_hull_meV_per_atom": 121, "magnetic_order": "none"}, "notes_on_the_results": {"notes": ["No mode is imaginary at the wavevectors that were calculated. Between them the interpolation dips to 17i cm⁻¹ in a few modes, which is probably its own error. Calculated directly at q = (1/3, 0, −1/6), where it gave 14i, the lowest mode is 15 cm⁻¹. At its other dips, calculated directly, the lowest mode is 11 cm⁻¹ at q = (0, 1/2, 0).", "The optical frequencies at Γ are without the shift of the longitudinal modes, which takes none above the highest.", "The zone's boundary is listed only where a wave doubles the cell. The softest mode there has 78% of its kinetic energy on Bi and 21% on F. F moves furthest.", "The displacements are unsettled and may be far off, and the sums at 50 to 200 K are less sure than the rest, since they rest on the longest waves, which the interpolation makes too soft.", "A mode at Γ or on the zone's boundary is too soft, beside the calculation's noise, to be sure of its frequency or that it's real.", "The remaining notes are on the crystal's structure and ground state.", "The crystal's relaxation moved far from the starting structure."]}, "run_times": {"this_property": ["r²SCAN+rVV10 single point, 3 runs (20 atoms): from 23 s (54 k-points) to 24 s (32 k-points) on 4 vCPUs, summing to 70 s.", "r²SCAN+rVV10 single point, 171 runs: from 6 s (20 atoms, 32 k-points) to 2.2 min (120 atoms, 9 k-points) on 16 vCPUs, summing to 75 min.", "r²SCAN DFPT permittivity and Born charges with their ground state (20 atoms, 30 k-points, further k-points of its own for the field's response): 14 s on 16 vCPUs (AMD EPYC).", "phonopy, phonon spectrum and thermal properties from given force constants (20 atoms): 6 s on 4 vCPUs (AMD EPYC).", "phonopy, phonon density of states from given force constants (20 atoms): 2 s on 4 vCPUs (AMD EPYC).", "phonopy, phonon dispersion from given force constants (20 atoms): 2 s on 4 vCPUs (AMD EPYC).", "Together these used 20 vCPU-hours."]}}